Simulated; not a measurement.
{"formula": "Al2GeSe", "space_group": "I-42d", "property": "point defect", "of": {"defect": "Ge on Se's site"}, "method": {"name": "HSE06 supercell at one k-point, with the atoms held where r²SCAN left them after a search in PBEsol, and corrected for its size", "program": "VASP 6.6.1, with our DFT code for the band gap and the permittivities, and pydefect 0.10.1 for the correction", "known_error": "This sort of defect wasn't checked systematically, but donors' levels deeper than 0.1 eV were 0.3 eV from measured ones on average, and anion vacancies' 0.5 eV."}, "notes": ["Charges from +2 to −2 were calculated, in a supercell of 48 atoms whose images lie 10.7 Å apart. There, at one mean-value k-point, away from Γ, VASP relaxed 18 defect structures with PBEsol, and then, with r²SCAN, the best at each charge that the defect held. A relaxation stops, often at its first step in the second functional, once it is predicted to gain under 4 meV more in the first or 8 meV in the second, and that gain is counted. One that runs out of steps may have up to 50 meV left. The size correction (after Kumagai and Oba) uses a static permittivity of 12.1 to 12.4 by axis.", "Only the nearest neighbours are listed, so longer bonds may be left out.", "The remaining notes are on the crystal's structure and ground state.", "The gap in r²SCAN is typically 20 to 30% too narrow, by our tests."], "caution": "Some of these results are doubtful; see the notes after them.", "values": {"host_band_gap_eV": 1.81, "stable_charges": null, "transition_levels": [{"charges": "+2/+1", "above_valence_band_eV": null, "below_conduction_band_eV": null}, {"charges": "+1/0", "above_valence_band_eV": null, "below_conduction_band_eV": null}, {"charges": "0/-1", "above_valence_band_eV": 0.67, "below_conduction_band_eV": 1.14}, {"charges": "-1/-2", "above_valence_band_eV": 1.04, "below_conduction_band_eV": 0.77}]}, "structure": {"cell": {"a": 5.723, "c": 11.576}, "sites": [["Al", "8d", 0.2317, 0.25, 0.125], ["Ge", "4a", 0, 0, 0], ["Se", "4b", 0, 0, 0.5]], "relaxed_in": "r²SCAN", "starting_structure": "a calculated one from the Alexandria database"}, "ground_state": {"method": "r²SCAN", "program": "our DFT code", "energy_above_hull_meV_per_atom": 13, "magnetic_order": "none"}, "notes_on_the_results": {"notes": ["VASP then ran HSE06 on five of the defect's structures and on the perfect cell, with the atoms held. Those are the states that were stable in r²SCAN or might become so, and the hybrid hasn't tested any other charge. The valence-band top is the perfect cell's highest level, moved by r²SCAN's step from its k-point to the true top, and the gap of 1.8 eV is HSE06's by our DFT code.", "A carrier is widely spread in the hybrid. In so small a cell its exchange with itself and the size correction then make its level too deep, so that isn't settled.", "As the Fermi level rises through the gap, the defect's charge seems to go from +2 to +1, then 0, then −1, then −2. (+2/+1) isn't settled, and came out 0.08 eV above the valence-band top and 1.73 eV below the conduction-band bottom. (+1/0) isn't settled, and came out 0.22 eV above the valence-band top and 1.59 eV below the conduction-band bottom. (0/−1) lies 0.67 eV above the valence-band top and 1.14 eV below the conduction-band bottom. (−1/−2) lies 1.04 eV above the valence-band top and 0.77 eV below the conduction-band bottom.", "Counting from the valence-band top, the study from r²SCAN's energies, in the same gap, has (0/−1) at 0.68 eV; (−1/−2) at 1.08 eV.", "At a charge of −2, it has 4 Al at 2.42 Å, where Se had 4 Al at 2.55 Å. At a charge of −1, with one unpaired electron and 58% of the atoms' spin on three Ge, it has 4 Al at 2.44 to 2.49 Å, where Se had 4 Al at 2.55 Å. At a charge of 0, it has 4 Al at 2.44 to 2.59 Å, where Se had 4 Al at 2.55 Å. At a charge of +1, with one unpaired electron and 53% of the atoms' spin on three Ge, it has 4 Al at 2.46 to 2.68 Å, where Se had 4 Al at 2.55 Å, and lies 0.3 Å off the site. At a charge of +2, it has 3 Al at 2.48 to 2.58 Å, where Se had 4 Al at 2.55 Å (of which 1 Al is now 3.03 Å away), and lies 0.6 Å off the site.", "At a charge of +2 and +1 a carrier has a wide orbital, which in so small a cell gains up to 0.12 eV too much by exchange with itself, so it may be bound that much less.", "That near the valence-band top, and at so high a charge, (+2/+1) may not lie in the gap at all, given the error of the correction for the cell's size.", "In r²SCAN another spin lay about as low at a charge of 0. The hybrid wasn't run with that spin, so such a charge may be more stable than it seems here."]}, "run_times": {"this_property": ["Our DFT code, r²SCAN single point (8 atoms, 75 k-points): 6 s on 4 vCPUs (AMD EPYC).", "Our DFT code, HSE06 single point with band energies (8 atoms, 75 k-points, bands at 6 k-points): 67 s on 16 vCPUs (AMD EPYC).", "Our DFT code, r²SCAN single point with band energies (8 atoms, 5×5×5 k-mesh, bands at 4 k-points): 7 s on 4 vCPUs (AMD EPYC).", "Our DFT code, r²SCAN DFPT Γ-point phonons, permittivity and Born charges with their ground state (8 atoms, 75 k-points, further k-points of its own for the field's response): 32 s on 16 vCPUs (AMD EPYC).", "pydefect, finite-size charge corrections, 24 runs: 2 to 4 s each on 4 vCPUs, summing to 55 s.", "Its runs, timed or not, include those on the perfect crystal, and the semilocal search for the defect's structures."]}}